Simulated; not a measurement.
{"formula": "Ba2GeO4", "space_group": "Pna2_1", "property": "orbital make-up of the electronic states", "method": {"name": "r²SCAN, with Löwdin's projections of the states", "program": "our DFT code", "known_error": "In our tests on 61 crystals, our DFT code and VASP agreed within 0.05 eV on a centre and 1 point on a share nine times in ten, but another choice of orbitals often changes a share by 10 to 60% of itself, and typically moves a centre by 0.1 eV, or by 0.3 for an early metal's d and 0.7 for a metal's p."}, "notes": ["Our DFT code projects the states on free atoms' orbitals, made orthogonal by Löwdin's method, and our own script averages over energy, so counts and shares are approximate.", "A shell's centre is the mean energy of the middle 80% of its filled states, over all its element's atoms, and its marks are the means around their 10% and 90% points. Its count includes its share of the bonds, so a formally empty shell has one too.", "What a shell has below the lowest energy that is counted, as in the 2s bands of N, O and F, is left out, so its count can be short.", "Energies are from the valence-band top, and states are counted down to −12 eV, or −17 for Ba 5p and Ge 4s. A shell may have gaps between its marks, so its centre is a mean and needn't be a level. Weight in a distant band can pull a mark far out, and the centre too.", "The shares of the highest filled and the lowest empty state are means over any states that are degenerate with them. Those within 0.3 eV can differ, since a flatter band nearby can outweigh that state.", "The empty d shell of Ba is projected on for the shares, and not for the counts.", "The d shell of Ba is wide enough to take in part of the neighbours' states, so its weight in the filled states can be too high.", "These states are calculated without spin–orbit coupling, which would split Ba 5p.", "The remaining notes are on the crystal's structure and ground state.", "The gap in r²SCAN is typically 20 to 30% too narrow, by our tests."], "caution": "Some of these results are doubtful; see the notes after them.", "values": {"filled_shells": {"Ba 5p": {"electrons_per_atom": 5.9, "centre_eV": -10.32, "lower_mark_eV": -10.8, "upper_mark_eV": -9.2}, "Ge 4s": {"electrons_per_atom": 0.5, "centre_eV": -5.66, "lower_mark_eV": -6.7, "upper_mark_eV": -5.6}, "Ge 4p": {"electrons_per_atom": 1.0, "centre_eV": -2.92, "lower_mark_eV": -4.8, "upper_mark_eV": -2.4}, "O 2p": {"electrons_per_atom": 5.2, "centre_eV": -1.32, "lower_mark_eV": -3.9, "upper_mark_eV": -0.3}}, "shares_within_0.3_eV_of_the_valence_band_top_percent": {"O 2p": 95, "Ba 5d": 2, "the rest": 3}, "shares_within_0.3_eV_of_the_conduction_band_bottom_percent": {"Ba 5d": 12, "O 2p": 10, "Ge 4s": 5, "Ge 4p": 1, "the rest": 72}, "shares_of_the_highest_filled_state_percent": {"O 2p": 96, "Ba 5d": 1, "the rest": 2}, "shares_of_the_lowest_empty_state_percent": {"Ba 5d": 8, "O 2p": 8, "Ge 4s": 5, "Ge 4p": 1, "the rest": 78}}, "structure": {"cell": {"a": 15.185, "b": 6.017, "c": 10.447}, "sites": [["Ba", "4a", 0.046, 0.2349, 0], ["Ba", "4a", 0.1251, 0.7341, 0.226], ["Ba", "4a", 0.1252, 0.2274, 0.6211], ["Ba", "4a", 0.2044, 0.7304, 0.8414], ["Ge", "4a", 0.0149, 0.2604, 0.343], ["Ge", "4a", 0.2351, 0.7396, 0.5062], ["O", "4a", 0.0149, 0.9773, 0.7562], ["O", "4a", 0.0319, 0.4995, 0.7736], ["O", "4a", 0.0356, 0.7666, 0.9957], ["O", "4a", 0.1215, 0.7827, 0.4935], ["O", "4a", 0.129, 0.2927, 0.354], ["O", "4a", 0.2134, 0.1891, 0.8563], ["O", "4a", 0.2169, 0.4891, 0.0619], ["O", "4a", 0.2375, 0.0217, 0.1106]], "relaxed_in": "r²SCAN", "starting_structure": "a calculated one from the Materials Project"}, "ground_state": {"method": "r²SCAN", "program": "our DFT code", "energy_above_hull_meV_per_atom": 0, "magnetic_order": "none"}, "notes_on_the_results": {"notes": ["The highest energy at which Ba 5p holds most of the states is −9.73 eV, and the next band begins 3.95 eV above that.", "The rest of the states lies in shells that aren't named, such as most elements' outer s, or in no orbital, as between the atoms. At the conduction-band bottom it is so large that the named shells are a poor description. Most metals' empty p shells aren't projected on, so their neighbours' counts and shares take in part of that weight."]}, "run_times": {"this_property": ["Our DFT code, r²SCAN single point with density of states, 2 runs (56 atoms, 36 k-points, 216-point k-mesh for the density of states): 9.1 to 9.7 min each on 16 vCPUs (AMD EPYC).", "Of these, the runs added for the analysis of the shells (methods run: r²SCAN) used 2.6 vCPU-hours.", "Of these, the runs added for the analysis of the band edges (methods run: r²SCAN) used 2.4 vCPU-hours.", "A calculation may also rest on runs that weren't added for it."]}}